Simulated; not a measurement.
{"formula": "Hf3TiSb2As2", "space_group": "P3m1", "property": "electric field gradients and quadrupole couplings", "method": {"name": "r²SCAN", "program": "dft", "known_error": "In our tests on 74 crystals, 83 quadrupole couplings of various elements lay typically 10% from the measured ones, and within 25% four times in five, though small ones can be far off."}, "notes": ["The gradients are for atoms at rest. Vzz is the tensor's principal value of largest size. A coupling is the size of eQVzz/h, for the isotope's tabulated quadrupole moment Q (Stone, IAEA, INDC(NDS)-0833, 2021). A site's number counts its element's sites in the structure's order.", "Spin–orbit coupling is left out, which can move the gradients at and beside Hf and Sb. In our tests it moved some heavy elements' by next to nothing, and Bi's in Bi₂Se₃ by over half."], "structure": {"cell": {"a": 3.866, "c": 13.002}, "sites": [["Hf", "1a", 0, 0, 0], ["Hf", "1a", 0, 0, 0.29], ["Hf", "1b", "1/3", "2/3", 0.5113], ["Ti", "1b", "1/3", "2/3", 0.792], ["Sb", "1a", 0, 0, 0.6566], ["Sb", "1b", "1/3", "2/3", 0.1453], ["As", "1c", "2/3", "1/3", 0.4006], ["As", "1c", "2/3", "1/3", 0.8892]], "relaxed_in": "r²SCAN", "starting_structure": "a calculated one from the Open Quantum Materials Database"}, "values": {"sites": {"Hf1": {"Vzz_1e21_V_per_m2": -4.93, "asymmetry": 0.0, "isotope": "177Hf", "quadrupole_coupling_size_MHz": 401, "highest_NQR_line_MHz": 86.0}, "Hf2": {"Vzz_1e21_V_per_m2": -5.84, "asymmetry": 0.0, "isotope": "177Hf", "quadrupole_coupling_size_MHz": 475, "highest_NQR_line_MHz": 102}, "Hf3": {"Vzz_1e21_V_per_m2": -6.12, "asymmetry": 0.0, "isotope": "177Hf", "quadrupole_coupling_size_MHz": 498, "highest_NQR_line_MHz": 107}, "Ti": {"Vzz_1e21_V_per_m2": -1.45, "asymmetry": 0.0, "isotope": "49Ti", "quadrupole_coupling_size_MHz": 8.65, "highest_NQR_line_MHz": 1.85}, "Sb1": {"Vzz_1e21_V_per_m2": -3.94, "asymmetry": 0.0, "isotope": "121Sb", "quadrupole_coupling_size_MHz": 51.8, "highest_NQR_line_MHz": 15.5}, "Sb2": {"Vzz_1e21_V_per_m2": -2.32, "asymmetry": 0.0, "isotope": "121Sb", "quadrupole_coupling_size_MHz": 30.5, "highest_NQR_line_MHz": 9.15}, "As1": {"Vzz_1e21_V_per_m2": 1.47, "asymmetry": 0.0, "Vzz_axis": "along c", "isotope": "75As", "quadrupole_coupling_size_MHz": 11.0, "highest_NQR_line_MHz": 5.52}, "As2": {"Vzz_1e21_V_per_m2": 2.15, "asymmetry": 0.0, "Vzz_axis": "along c", "isotope": "75As", "quadrupole_coupling_size_MHz": 16.2, "highest_NQR_line_MHz": 8.09}}}, "ground_state": {"method": "r²SCAN", "program": "dft", "energy_above_hull_meV_per_atom": 1, "magnetic_order": "none"}, "notes_on_the_results": {"notes": ["By Löwdin's projections, As1's p orbital along the axis of Vzz holds 1.28 electrons, and the two across it 1.29 each on average; As2's p orbital along the axis of Vzz holds 1.30 electrons, and the two across it 1.31 each on average. These counts move charge from anions to cations, so they compare only between sites with like neighbours, and to about 0.03 electron. In our tests an imbalance of under 0.2 electron followed the gradient poorly.", "At Hf1, Hf2, Hf3, Ti, Sb1 and Sb2, a coarser mesh of k-points may change the gradient by up to a quarter, or by 0.04 × 10²¹ V/m² where it is small."]}, "run_times": {"this_property": ["r²SCAN single point with electric field gradients, 2 runs (8 atoms): 21 s (1,445 k-points) and 42 s (3,024 k-points) on 16 vCPUs (AMD EPYC).", "r²SCAN single point (8 atoms, 676 k-points): 56 s on 4 vCPUs (AMD EPYC).", "Together these used 21 vCPU-minutes."]}}